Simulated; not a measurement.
{"material": "amorphous In₉₅Si₅ oxide", "nominal_atomic_percent": {"In": 37.62, "O": 60.4, "Si": 1.98}, "how_its_cells_were_made": "The learned potential PET-MAD-S 1.6 cooled 6 melts of about 101 atoms (starting temperature 3200 to 3300 K) at 70 to 210 K/ps, with its pressure corrected to DFT's, to 45% of their starting temperature, and then to 300 K in a few ps. VASP, in r²SCAN+rVV10 without spin, then relaxed each glass's atoms and volume at 0 K. Springs kept the hot anions from pairing. So fast a quench leaves more disorder than a real glass has, and the composition may really crystallise or unmix.", "cell": "Number 3 of 6. One cell's values scatter about the glass's.", "atoms_in_the_cell": {"In": 38, "O": 61, "Si": 2}, "structure": {"method": "A learned potential's quench, last relaxed in r²SCAN+rVV10 by our DFT code.", "cubic_cell_side_angstrom": 11.024, "positions_angstrom": {"In": [[1.98, 6.35, 10.26], [5.85, 8.8, 6.31], [7.69, 4.02, 0.46], [9.75, 8.93, 8.64], [0.19, 5.86, 4.53], [1.41, 2.41, 10.87], [5.87, 0.97, 5.34], [2.95, 2.82, 5.26], [10.04, 4.03, 9.1], [8.1, 4.06, 5.77], [1.95, 7.94, 2.89], [10.85, 2.67, 5.66], [8.02, 9.12, 0.9], [10.77, 9.66, 5.41], [2.34, 8.96, 8.43], [6.73, 2.98, 8.37], [4.97, 5.92, 7.61], [8.44, 0.72, 3.43], [6.26, 9.53, 9.45], [5.84, 3.63, 3.02], [3.71, 9.64, 0.53], [7.65, 6.44, 9.21], [4.03, 0.83, 8.48], [1.08, 0.16, 2.88], [2.27, 4.43, 2.3], [5.07, 6.79, 0.93], [7.6, 6.38, 3.57], [6.03, 0.84, 1.16], [10.01, 6.21, 1.28], [4.43, 4.01, 10.66], [0.46, 0.79, 8.15], [5.49, 9.38, 3.14], [10.19, 3.17, 2.49], [8.41, 0.22, 6.94], [9.16, 0.97, 10.68], [4.38, 5.82, 4.54], [2.18, 4.38, 7.78], [2.88, 10.6, 5.65]], "O": [[5.64, 5.76, 2.64], [2.4, 6.08, 3.77], [0.32, 7.5, 0.15], [4.42, 7.21, 6.09], [9.07, 5.37, 10.42], [1.99, 1.15, 4.5], [1.53, 2.57, 6.96], [0.03, 7.14, 2.89], [3.83, 3.76, 3.62], [4.12, 1.42, 6.37], [8.18, 8.37, 9.87], [0.29, 7.6, 5.86], [7.19, 2.16, 6.57], [1.25, 10.12, 7.0], [9.19, 2.62, 4.32], [7.57, 10.85, 5.08], [6.46, 7.96, 4.38], [8.29, 7.31, 1.8], [1.52, 7.05, 8.2], [3.89, 9.9, 7.51], [8.59, 4.67, 2.21], [4.85, 2.68, 9.07], [8.15, 2.83, 9.82], [6.41, 4.72, 4.78], [0.6, 9.53, 9.62], [9.19, 9.24, 6.7], [10.38, 0.78, 6.33], [9.55, 3.51, 7.18], [9.48, 0.03, 8.8], [10.72, 2.13, 9.79], [5.86, 8.61, 0.38], [9.12, 5.67, 4.85], [1.54, 9.65, 1.23], [10.0, 9.91, 0.57], [0.75, 3.8, 4.07], [0.36, 4.55, 1.35], [7.18, 10.35, 2.35], [3.63, 5.29, 9.08], [6.33, 1.7, 3.42], [1.69, 9.54, 4.18], [4.39, 10.91, 2.01], [3.91, 8.18, 2.23], [3.13, 8.16, 10.2], [6.11, 7.65, 8.24], [2.15, 1.03, 9.38], [4.8, 10.14, 4.94], [1.06, 4.48, 9.58], [0.58, 5.23, 6.65], [7.35, 10.96, 10.76], [3.27, 5.68, 0.78], [5.9, 2.98, 0.96], [3.71, 4.55, 6.32], [6.92, 4.99, 7.76], [9.92, 6.81, 8.15], [8.69, 1.88, 1.51], [0.54, 1.7, 1.64], [10.23, 10.65, 3.64], [6.17, 5.42, 10.64], [3.04, 3.03, 0.83], [4.73, 10.86, 10.17], [6.51, 10.45, 7.59]], "Si": [[0.35, 9.16, 0.18], [0.23, 6.71, 7.22]]}}, "density": {"method": "The volume that VASP's r²SCAN+rVV10 gave after the learned potential's quench.", "known_error": "It was 4% from the measured density (root mean square) in 45 oxide glasses and dense films.", "g_per_cm3": 6.69}, "thermal_conductivity": {"method": "Calculated by the harmonic theory of Allen and Feldman, in r²SCAN+rVV10 without spin, by our plane-wave PAW DFT code. That relaxed the cell's atoms again at its volume, to 0.003 eV/Å, and found its force constants by perturbation theory, at 500 eV and Γ. They were interpolated to 4×4×4 wavevectors, with the long-ranged forces of the Born charges. A mode's diffusivity sums its couplings to the others by the heat flux, and we gave that sum's delta function a Gaussian's standard deviation of 1 meV, which is four spacings of the lower half of the modes. The modes have Bose–Einstein statistics, and the structure is frozen at every temperature. Anharmonicity, the long free paths of sound waves, any electrons' heat and a film's interfaces are left out.", "known_error": "It usually reads low, and it failed its check on films. For about 55 bulk oxide glasses at room temperature, it gave a median 0.8 of the measured value, and 0.65 to 1.1 for eight in ten. About a quarter of those were measured as diffusivities, which we multiplied by our own heat capacities. For 19 oxide and nitride films the median was 0.8 too, but that range was 0.5 to 1.6, and it predicted the changes between one laboratory's films no better than assuming none. In–Zn and In–Ga–Zn oxides read 0.45 to 0.75, and no oxide of Hf or Zr could be checked. Other temperatures are nearly unchecked, and the cold values can be much lower still, as Si₃N₄'s was at 100 K.", "at_300_k_w_per_m_k": 0.752, "along_x_y_and_z_at_300_k_w_per_m_k": [0.735, 0.734, 0.787], "by_temperature_w_per_m_k": {"100 K": 0.42, "150 K": 0.553, "200 K": 0.646, "250 K": 0.709, "300 K": 0.752, "400 K": 0.803, "500 K": 0.831, "600 K": 0.847}}, "dielectric_response": {"method": "Perturbation theory in r²SCAN+rVV10 by our DFT code, on a shifted 2×2×2 mesh, with the ions' part from the harmonic modes at Γ. One soft mode can dominate that part in a cell.", "known_error": "These weren't themselves checked against measurements. In 356 oxide cells both constants were a median 2% above those of a method in VASP, whose static constant erred by about 25% against measured oxides. That one was 1.6 to 1.8 times too high for five of nine films with much La or Zr, and only 0.4 to 0.6 of the four highest measured constants, those of Nb₂O₅, SrTa₂O₆, LaLuO₃ and a bismuth borate.", "electronic_dielectric_constant": 4.37, "static_dielectric_constant": 14.9, "mean_born_charges_e": {"In": 3.25, "O": -2.13, "Si": 3.24}}, "notes_on_the_results": {"remarks": ["1 of the 6 melts showed Bragg peaks at first, and ended amorphous only when cooled again, faster."]}, "run_times": ["r²SCAN+rVV10 relaxation, perturbation theory with a field and Allen–Feldman sums in our DFT code (101 atoms): 714 s on 16 vCPUs (AMD EPYC)."]}